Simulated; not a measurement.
{"material": "amorphous Al₀.₈Si₀.₂O₁.₆ on monolayer WSe₂", "family": "amorphous insulators on monolayer channels", "design": {"channel": "WSe2", "host": "Al", "guest": "Si", "share": 0.2, "nitrogen": 0}, "what": "one periodic stack of amorphous Al₀.₈Si₀.₂O₁.₆ and monolayer WSe₂, with two interfaces", "formula": "Al44W12H8O92Se24Si11", "method": "A stack is periodic, with one perfect trigonal prismatic sheet of 12 formula units between the two faces of a film of the insulator. The film was melted and quenched alone by the learned potential PET-MAD, with every mass set to 25 u, and four hydrogens on each face, which extra anions balance (two H₂O in an oxide). Restraints kept it within 21 Å, the anions apart, and each hydrogen on an anion near its face. That potential, with D3's dispersion, laid the sheet on the film and set the stack's height. Then r²SCAN+rVV10 relaxed its atoms for up to about eight steps at Γ, and r²SCAN at one other k-point lined up the sheet and the film's middle by the potentials at their atoms. The insulator's edges are medians over 6 cells of the glass alone, which PET-MAD quenched and r²SCAN relaxed. They are from PBE0 with 1/ε∞ of exact exchange, in one snapshot of PET-MAD's zero-point and 300 K vibrations. The sheet is cut from the 2H crystal, as r²SCAN+rVV10 relaxes that. Its edges are the free sheet's in HSE06, each moved as spin–orbit coupling moves r²SCAN's. The code is our DFT code, but for the crystal, the spin–orbit shifts and the glass's ε∞, which are VASP's.", "check_against_measurements": {"summary": "This method failed its check, against 20 barriers for holes by photoemission on MoS₂ and WS₂ of one or more layers. A change of insulator was 1.31 eV off (root mean square), where 0.5 was allowed and predicting no change gives 1.28. The values were 1.0 eV off, and the worst, one each of TiO₂ and ZnO, 2.5 eV. Three changes of channel on silica were 0.95 eV off, against 0.57. Six conduction edges by internal photoemission were from 0.4 eV too low to 1.4 eV too high. These figures are from before hydrogen was tethered to the anions in the melt. The channel's gap, which the barrier for electrons subtracts, is unchecked, as are the density, the permittivity and the bonds.", "properties": {}}, "caveats": ["The barriers rest on the dipoles of the film's faces, which the potential and the assumed amount of hydrogen set, and the standard errors leave that out. The potential feels no long-range field, and nothing keeps a film unpolarised. So a stack's barriers are for the film's middle, between faces whose own can differ by 2 eV. An insulator that is grown on a sheet may meet it quite differently, and its screening of the sheet's gap isn't included.", "A stack has a gap if r²SCAN gives it over 0.3 eV at its one k-point. The others are averaged in, and the mean is unsound if they are the majority.", "By our own rule, a cell is partly crystallised if its cations' strongest Bragg peak is over half a perfect crystal's. Glassy ones have 0.15 to 0.4 of it, and some lie between.", "The hybrid's gaps of these glasses can miss those of real films by about 2 eV either way. Silica's is 9.9 eV against a measured 8.9 (Afanas'ev and Stesmans, 2000).", "The quick quench leaves defects in some films, such as molecules of water, or silicon with under four anions."], "this_stack": {"electron_barrier_ev": 2.003, "hole_barrier_ev": 3.766, "r2scan_gap_at_one_k_point_ev": 2.258}, "mean_of_all_stacks": {"electron_barrier_ev": 1.644, "hole_barrier_ev": 4.126, "percent_with_a_gap": 100.0}, "partly_crystallised": false, "strongest_bragg_peak_of_the_cations": 0.215, "closest_pair_across_without_hydrogen": {"atoms": "Se–O", "angstrom": 2.9}, "hydrogens_on_no_anion": 0, "oxygens_with_two_or_more_hydrogens": 0, "silicons_with_under_four_anions": 0, "quench_ps": 14.4, "structure_from_learned_potential": {"lattice_angstrom": [[11.424, 0.0, 0.0], [-5.712, 9.894, 0.0], [0.0, 0.0, 27.817]], "sites_fractional": [["W", 0.1625, 0.65, 0.0513], ["Se", 0.83, 0.3165, 0.9914], ["Se", 0.8291, 0.3163, 0.1113], ["W", 0.3289, 0.9829, 0.0507], ["Se", 0.9961, 0.6493, 0.9912], ["Se", 0.996, 0.6507, 0.1111], ["W", 0.1637, 0.1503, 0.0513], ["Se", 0.8295, 0.817, 0.9909], ["Se", 0.8299, 0.8176, 0.1106], ["W", 0.3299, 0.4835, 0.0514], ["Se", 0.9979, 0.1516, 0.9921], ["Se", 0.9959, 0.1492, 0.1105], ["W", 0.494, 0.8151, 0.0511], ["Se", 0.1629, 0.4831, 0.9916], ["Se", 0.1631, 0.4836, 0.1114], ["W", 0.4963, 0.3172, 0.051], ["Se", 0.1626, 0.9838, 0.991], ["Se", 0.1624, 0.9825, 0.1104], ["W", 0.6627, 0.6499, 0.0509], ["Se", 0.3296, 0.317, 0.9913], ["Se", 0.3299, 0.3164, 0.1112], ["W", 0.8295, 0.9836, 0.0508], ["Se", 0.4957, 0.6495, 0.9912], ["Se", 0.4968, 0.6504, 0.1111], ["W", 0.6623, 0.1507, 0.0512], ["Se", 0.3286, 0.8158, 0.991], ["Se", 0.3288, 0.8172, 0.111], ["W", 0.8297, 0.4834, 0.0513], ["Se", 0.4962, 0.1506, 0.991], ["Se", 0.4951, 0.1497, 0.1108], ["W", 0.9961, 0.8163, 0.0508], ["Se", 0.6634, 0.4834, 0.9913], ["Se", 0.6627, 0.4837, 0.1109], ["W", 0.9965, 0.3172, 0.0515], ["Se", 0.6602, 0.9829, 0.9922], ["Se", 0.6619, 0.9826, 0.11], ["O", 0.2953, 0.6311, 0.7212], ["O", 0.1258, 0.0934, 0.3989], ["Al", 0.7792, 0.874, 0.6106], ["Al", 0.0107, 0.4973, 0.3085], ["O", 0.0328, 0.8747, 0.6882], ["O", 0.6325, 0.1599, 0.4685], ["Al", 0.1317, 0.2994, 0.3464], ["Al", 0.9015, 0.564, 0.6873], ["Al", 0.2912, 0.6189, 0.7878], ["Al", 0.3702, 0.5404, 0.7039], ["Al", 0.6346, 0.5704, 0.6531], ["O", 0.6223, 0.9191, 0.4542], ["O", 0.7178, 0.5606, 0.3888], ["Al", 0.1072, 0.2582, 0.7062], ["O", 0.4839, 0.5104, 0.4459], ["O", 0.669, 0.7405, 0.763], ["O", 0.702, 0.1891, 0.8631], ["O", 0.5599, 0.1883, 0.3421], ["O", 0.3562, 0.9434, 0.5876], ["O", 0.0171, 0.3348, 0.6927], ["O", 0.4997, 0.4603, 0.8415], ["Al", 0.4101, 0.0773, 0.3841], ["O", 0.8379, 0.0432, 0.9053], ["Si", 0.8179, 0.4768, 0.503], ["O", 0.5547, 0.4199, 0.6971], ["O", 0.1001, 0.4043, 0.308], ["O", 0.2705, 0.3752, 0.3873], ["Al", 0.7586, 0.9007, 0.4862], ["Si", 0.3085, 0.6674, 0.533], ["Al", 0.102, 0.8011, 0.3412], ["O", 0.3833, 0.6769, 0.4051], ["O", 0.9623, 0.9694, 0.8417], ["Al", 0.0451, 0.6248, 0.5819], ["O", 0.8458, 0.4576, 0.448], ["O", 0.447, 0.7348, 0.5704], ["O", 0.4767, 0.4784, 0.548], ["O", 0.6649, 0.9382, 0.6206], ["Al", 0.4084, 0.546, 0.3944], ["O", 0.085, 0.7908, 0.588], ["O", 0.2117, 0.0043, 0.5261], ["O", 0.5321, 0.8696, 0.7398], ["O", 0.3841, 0.2501, 0.7789], ["Al", 0.5428, 0.8845, 0.8045], ["O", 0.8868, 0.9316, 0.3711], ["O", 0.9863, 0.2026, 0.3783], ["O", 0.7199, 0.9711, 0.8176], ["O", 0.9523, 0.2001, 0.2244], ["Al", 0.6496, 0.6205, 0.4686], ["O", 0.6012, 0.056, 0.561], ["O", 0.0841, 0.1174, 0.6773], ["Al", 0.5896, 0.4063, 0.5532], ["Al", 0.4996, 0.901, 0.5987], ["O", 0.3712, 0.1402, 0.4377], ["Si", 0.6302, 0.0557, 0.4307], ["Al", 0.7938, 0.8654, 0.8089], ["O", 0.7919, 0.196, 0.2901], ["O", 0.0493, 0.9106, 0.3108], ["Si", 0.1264, 0.2983, 0.8194], ["O", 0.2993, 0.5376, 0.5072], ["Al", 0.6008, 0.1809, 0.5266], ["O", 0.6808, 0.0271, 0.2175], ["O", 0.8301, 0.9773, 0.2735], ["O", 0.7846, 0.3807, 0.685], ["O", 0.5235, 0.6411, 0.6749], ["O", 0.2852, 0.3651, 0.6956], ["Si", 0.3948, 0.3009, 0.8347], ["O", 0.6243, 0.7285, 0.507], ["O", 0.2653, 0.8938, 0.7029], ["O", 0.4986, 0.1581, 0.6615], ["O", 0.6991, 0.7192, 0.8469], ["Al", 0.7602, 0.0802, 0.5811], ["O", 0.7957, 0.6381, 0.6843], ["Si", 0.6469, 0.5675, 0.3364], ["O", 0.469, 0.9694, 0.4099], ["Al", 0.8864, 0.8955, 0.308], ["Al", 0.9124, 0.3509, 0.652], ["Al", 0.8417, 0.7602, 0.3895], ["O", 0.2305, 0.37, 0.2294], ["O", 0.9801, 0.2363, 0.8426], ["Si", 0.1208, 0.8407, 0.73], ["Al", 0.2916, 0.2377, 0.4149], ["Al", 0.8577, 0.8005, 0.7109], ["O", 0.3881, 0.2266, 0.2594], ["O", 0.149, 0.939, 0.7751], ["O", 0.154, 0.1886, 0.3056], ["O", 0.1323, 0.0903, 0.2075], ["O", 0.4305, 0.8761, 0.6576], ["Al", 0.3289, 0.1485, 0.4982], ["Al", 0.5486, 0.6578, 0.5611], ["O", 0.6766, 0.6923, 0.6023], ["O", 0.186, 0.4542, 0.805], ["O", 0.9796, 0.5345, 0.6365], ["Al", 0.369, 0.4402, 0.4969], ["Al", 0.8101, 0.1249, 0.8564], ["O", 0.9488, 0.5772, 0.5305], ["O", 0.6196, 0.4415, 0.3043], ["Al", 0.5353, 0.1293, 0.8523], ["O", 0.7831, 0.7699, 0.4455], ["O", 0.4321, 0.5145, 0.7596], ["Al", 0.736, 0.2309, 0.3426], ["Al", 0.4869, 0.2746, 0.3099], ["O", 0.282, 0.2705, 0.4795], ["O", 0.9543, 0.9382, 0.6084], ["Si", 0.9672, 0.0706, 0.4053], ["Al", 0.2351, 0.2118, 0.2474], ["Al", 0.6191, 0.7976, 0.7096], ["O", 0.7938, 0.9668, 0.5468], ["O", 0.1, 0.6662, 0.3152], ["Al", 0.8593, 0.5298, 0.3933], ["O", 0.6976, 0.522, 0.5035], ["O", 0.4659, 0.9706, 0.8279], ["Al", 0.0638, 0.0265, 0.7874], ["O", 0.2761, 0.7692, 0.7804], ["O", 0.4433, 0.2086, 0.8641], ["Al", 0.1837, 0.0667, 0.3392], ["Si", 0.812, 0.0989, 0.253], ["O", 0.006, 0.4691, 0.2423], ["O", 0.8565, 0.2356, 0.6061], ["O", 0.9711, 0.7143, 0.3862], ["Al", 0.3686, 0.9986, 0.6515], ["O", 0.7715, 0.8615, 0.6783], ["Si", 0.0712, 0.9967, 0.6467], ["O", 0.357, 0.2089, 0.3565], ["Al", 0.5443, 0.6105, 0.8084], ["O", 0.1015, 0.1984, 0.7698], ["O", 0.6295, 0.4353, 0.6146], ["Al", 0.3645, 0.8115, 0.7155], ["O", 0.8627, 0.4204, 0.3471], ["O", 0.9104, 0.9079, 0.7605], ["O", 0.7764, 0.72, 0.323], ["O", 0.4761, 0.2325, 0.5336], ["O", 0.2372, 0.2691, 0.848], ["O", 0.219, 0.0254, 0.6248], ["O", 0.3434, 0.7851, 0.4941], ["O", 0.252, 0.9548, 0.3563], ["O", 0.515, 0.5762, 0.3458], ["O", 0.1901, 0.6231, 0.5698], ["O", 0.7324, 0.128, 0.3883], ["O", 0.0192, 0.6786, 0.7308], ["O", 0.726, 0.3484, 0.5388], ["O", 0.9012, 0.0375, 0.4566], ["Al", 0.0698, 0.3535, 0.2459], ["O", 0.4524, 0.7038, 0.8186], ["Si", 0.2109, 0.9315, 0.5748], ["Al", 0.4148, 0.3623, 0.734], ["Al", 0.6149, 0.3245, 0.6652], ["Al", 0.4335, 0.8121, 0.4413], ["H", 0.9514, 0.4751, 0.2173], ["H", 0.3121, 0.4546, 0.2352], ["H", 0.0467, 0.0851, 0.2022], ["H", 0.64, 0.0804, 0.2096], ["H", 0.7126, 0.6933, 0.8782], ["H", 0.956, 0.0125, 0.8712], ["H", 0.7617, 0.9622, 0.9171], ["H", 0.3118, 0.8439, 0.8038]]}, "structure_after_r2scan": {"lattice_angstrom": [[11.424, 0.0, 0.0], [-5.712, 9.894, 0.0], [0.0, 0.0, 27.817]], "sites_fractional": [["W", 0.1395, 0.5722, 0.0533], ["Se", 0.8067, 0.2386, 0.9929], ["Se", 0.8058, 0.2386, 0.1133], ["W", 0.306, 0.905, 0.0535], ["Se", 0.9729, 0.5722, 0.9933], ["Se", 0.9723, 0.5716, 0.1133], ["W", 0.1407, 0.0722, 0.0543], ["Se", 0.8064, 0.7386, 0.9932], ["Se", 0.8063, 0.739, 0.1133], ["W", 0.3061, 0.4047, 0.0535], ["Se", 0.9759, 0.0724, 0.994], ["Se", 0.972, 0.0713, 0.1134], ["W", 0.4712, 0.737, 0.0534], ["Se", 0.1391, 0.4048, 0.9934], ["Se", 0.1383, 0.405, 0.1133], ["W", 0.4733, 0.2394, 0.0532], ["Se", 0.14, 0.9062, 0.9936], ["Se", 0.14, 0.9052, 0.114], ["W", 0.6395, 0.5718, 0.0533], ["Se", 0.3059, 0.2383, 0.9934], ["Se", 0.3077, 0.2393, 0.1137], ["W", 0.8066, 0.9053, 0.0532], ["Se", 0.4722, 0.571, 0.9933], ["Se", 0.4726, 0.5714, 0.1136], ["W", 0.6401, 0.0723, 0.0531], ["Se", 0.3055, 0.7383, 0.9932], ["Se", 0.3058, 0.7385, 0.1136], ["W", 0.8058, 0.4047, 0.0531], ["Se", 0.473, 0.0721, 0.9932], ["Se", 0.4734, 0.0724, 0.1132], ["W", 0.9734, 0.7392, 0.0535], ["Se", 0.6396, 0.4054, 0.9929], ["Se", 0.6398, 0.4054, 0.1133], ["W", 0.972, 0.2378, 0.0534], ["Se", 0.6375, 0.9033, 0.994], ["Se", 0.6389, 0.9042, 0.1129], ["O", 0.3014, 0.6524, 0.7209], ["O", 0.1297, 0.1093, 0.3982], ["Al", 0.7866, 0.8943, 0.6104], ["Al", 0.0169, 0.5123, 0.3062], ["O", 0.0322, 0.8898, 0.6886], ["O", 0.638, 0.1762, 0.468], ["Al", 0.1371, 0.315, 0.3446], ["Al", 0.9046, 0.5829, 0.6876], ["Al", 0.3022, 0.6404, 0.7877], ["Al", 0.3755, 0.5625, 0.7024], ["Al", 0.6398, 0.5896, 0.6527], ["O", 0.6265, 0.9352, 0.4537], ["O", 0.7236, 0.5763, 0.3881], ["Al", 0.112, 0.278, 0.7071], ["O", 0.4882, 0.5283, 0.4461], ["O", 0.682, 0.7623, 0.7599], ["O", 0.7102, 0.2168, 0.8601], ["O", 0.5653, 0.2043, 0.3429], ["O", 0.3577, 0.9589, 0.5878], ["O", 0.0174, 0.3489, 0.6924], ["O", 0.5091, 0.4837, 0.8394], ["Al", 0.414, 0.0933, 0.3841], ["O", 0.8308, 0.0678, 0.9077], ["Si", 0.8235, 0.4946, 0.5023], ["O", 0.5573, 0.4389, 0.6961], ["O", 0.1043, 0.418, 0.3061], ["O", 0.2745, 0.391, 0.3866], ["Al", 0.7636, 0.918, 0.4856], ["Si", 0.3133, 0.6852, 0.5332], ["Al", 0.1072, 0.8169, 0.3404], ["O", 0.3868, 0.6928, 0.4052], ["O", 0.973, 0.9955, 0.8421], ["Al", 0.049, 0.6426, 0.5822], ["O", 0.8517, 0.4759, 0.4472], ["O", 0.4523, 0.7525, 0.5703], ["O", 0.4829, 0.4974, 0.5477], ["O", 0.669, 0.9556, 0.6202], ["Al", 0.412, 0.5618, 0.3941], ["O", 0.0861, 0.8079, 0.5879], ["O", 0.2146, 0.0239, 0.5272], ["O", 0.5394, 0.8906, 0.7393], ["O", 0.3867, 0.2716, 0.7784], ["Al", 0.5524, 0.909, 0.8041], ["O", 0.8898, 0.9475, 0.3701], ["O", 0.9914, 0.2188, 0.3767], ["O", 0.7288, 0.995, 0.8173], ["O", 0.9611, 0.2163, 0.2242], ["Al", 0.6547, 0.6383, 0.4681], ["O", 0.603, 0.0727, 0.5608], ["O", 0.0954, 0.1362, 0.6805], ["Al", 0.5955, 0.4245, 0.5526], ["Al", 0.5028, 0.9185, 0.5988], ["O", 0.3735, 0.1546, 0.438], ["Si", 0.6345, 0.0717, 0.43], ["Al", 0.805, 0.8924, 0.8095], ["O", 0.7926, 0.2071, 0.2889], ["O", 0.0532, 0.9258, 0.3107], ["Si", 0.1342, 0.3213, 0.8205], ["O", 0.3024, 0.5538, 0.5079], ["Al", 0.605, 0.1983, 0.5258], ["O", 0.692, 0.0454, 0.2133], ["O", 0.8346, 0.9913, 0.2715], ["O", 0.7873, 0.3994, 0.6852], ["O", 0.5293, 0.6626, 0.6733], ["O", 0.289, 0.3872, 0.6954], ["Si", 0.4021, 0.324, 0.8343], ["O", 0.6295, 0.7463, 0.5066], ["O", 0.2673, 0.9105, 0.7026], ["O", 0.5009, 0.1764, 0.6614], ["O", 0.7107, 0.7418, 0.8446], ["Al", 0.7625, 0.0975, 0.5806], ["O", 0.7986, 0.6566, 0.6851], ["Si", 0.6519, 0.5836, 0.3359], ["O", 0.4731, 0.9857, 0.4099], ["Al", 0.8904, 0.9108, 0.307], ["Al", 0.9137, 0.3682, 0.6521], ["Al", 0.8471, 0.7764, 0.3889], ["O", 0.2395, 0.3797, 0.2293], ["O", 0.9884, 0.2582, 0.8442], ["Si", 0.1227, 0.8584, 0.7299], ["Al", 0.2952, 0.2534, 0.4145], ["Al", 0.8547, 0.8165, 0.714], ["O", 0.3917, 0.2332, 0.2599], ["O", 0.1546, 0.959, 0.7746], ["O", 0.1603, 0.2042, 0.3046], ["O", 0.1368, 0.0908, 0.2096], ["O", 0.436, 0.896, 0.6579], ["Al", 0.3324, 0.166, 0.4982], ["Al", 0.5555, 0.6771, 0.5609], ["O", 0.6849, 0.7121, 0.6016], ["O", 0.1942, 0.4775, 0.806], ["O", 0.9833, 0.5527, 0.6369], ["Al", 0.3732, 0.4576, 0.4969], ["Al", 0.8166, 0.1503, 0.8569], ["O", 0.9538, 0.5929, 0.5306], ["O", 0.6222, 0.4564, 0.304], ["Al", 0.5432, 0.1539, 0.8506], ["O", 0.7871, 0.7869, 0.4445], ["O", 0.44, 0.5394, 0.7581], ["Al", 0.7415, 0.2454, 0.3416], ["Al", 0.4918, 0.2886, 0.3099], ["O", 0.2865, 0.2883, 0.479], ["O", 0.9626, 0.9659, 0.6085], ["Si", 0.9709, 0.0868, 0.4039], ["Al", 0.2408, 0.2219, 0.2465], ["Al", 0.6253, 0.8206, 0.7075], ["O", 0.7983, 0.9854, 0.5462], ["O", 0.1029, 0.6808, 0.3145], ["Al", 0.866, 0.546, 0.3918], ["O", 0.7039, 0.5411, 0.5032], ["O", 0.475, 0.9947, 0.8268], ["Al", 0.0736, 0.0506, 0.7872], ["O", 0.2836, 0.789, 0.7809], ["O", 0.4504, 0.2313, 0.8632], ["Al", 0.1885, 0.0821, 0.3384], ["Si", 0.8186, 0.1149, 0.251], ["O", 0.0169, 0.4866, 0.2402], ["O", 0.8569, 0.253, 0.606], ["O", 0.9763, 0.7305, 0.3856], ["Al", 0.3714, 0.016, 0.6516], ["O", 0.7794, 0.8827, 0.6776], ["Si", 0.075, 0.0149, 0.6484], ["O", 0.3619, 0.2244, 0.3567], ["Al", 0.5556, 0.6342, 0.8066], ["O", 0.1088, 0.2221, 0.7708], ["O", 0.6354, 0.4543, 0.6141], ["Al", 0.3694, 0.8322, 0.7161], ["O", 0.8689, 0.4351, 0.3458], ["O", 0.9192, 0.934, 0.7608], ["O", 0.7814, 0.7353, 0.3222], ["O", 0.481, 0.2507, 0.5331], ["O", 0.2462, 0.2937, 0.8488], ["O", 0.2218, 0.0413, 0.6259], ["O", 0.348, 0.8021, 0.494], ["O", 0.257, 0.9708, 0.3558], ["O", 0.5222, 0.5949, 0.3468], ["O", 0.1958, 0.6433, 0.5705], ["O", 0.737, 0.1424, 0.3876], ["O", 0.0219, 0.6961, 0.7314], ["O", 0.7304, 0.3657, 0.5379], ["O", 0.9055, 0.054, 0.4555], ["Al", 0.0811, 0.3714, 0.2433], ["O", 0.4651, 0.7282, 0.8176], ["Si", 0.2129, 0.949, 0.5755], ["Al", 0.4188, 0.3843, 0.7336], ["Al", 0.6177, 0.3429, 0.6649], ["Al", 0.4383, 0.8287, 0.4411], ["H", 0.9838, 0.5149, 0.2134], ["H", 0.3076, 0.4452, 0.2082], ["H", 0.0472, 0.0773, 0.2058], ["H", 0.6456, 0.0945, 0.2074], ["H", 0.7233, 0.7168, 0.8762], ["H", 0.9728, 0.0394, 0.8721], ["H", 0.7509, 0.9859, 0.9172], ["H", 0.3172, 0.8633, 0.8043]]}, "definitions": "The barrier for holes is the channel's valence edge less the insulator's, and that for electrons is the insulator's conduction edge less the channel's. By our own rule, the glass's valence edge passes over one filled level for every 20 anions, which in oxides usually puts it 0.2 to 0.7 eV under the highest, and with nitrogen can put it further. Its conduction edge passes over up to as many empty levels that are spread over fewer than ten atoms.", "run_times": ["r²SCAN and HSE06 on the channel in our DFT code, 2 runs (3 to 12 atoms): 24 to 45 s each on 16 vCPUs (AMD EPYC, Intel Xeon).", "melt, quench and vibrations of the glass with PET-MAD, 6 runs (117 atoms): 1,820 to 1,961 s each on 4 vCPUs (AMD EPYC).", "r²SCAN relaxation of the glass in our DFT code, 6 runs (117 atoms): 81 to 266 s each on 16 vCPUs (AMD EPYC).", "levels of the glass in our DFT code, once with HSE06 and twice with dielectric-dependent PBE0, 6 runs (117 atoms): 115 to 319 s each on 16 vCPUs (AMD EPYC).", "melt and quench of the film with PET-MAD, 16 runs (155 atoms): 1,679 to 3,395 s each on 4 vCPUs (AMD EPYC, Intel Xeon).", "relaxation of the sheet on the film with PET-MAD and D3, 16 runs (191 atoms): 512 to 1,064 s each on 4 vCPUs (AMD EPYC).", "r²SCAN+rVV10 relaxation of the stack in our DFT code, 16 runs (191 atoms): 76 to 175 s each on 16 vCPUs (AMD EPYC, Intel Xeon)."]}